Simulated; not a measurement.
{"film": "amorphous InGaZnO₄ (cooled at 270 K/ps)", "defect": "one added H", "method": "Plane-wave PAW DFT in VASP 6.6.1, with the potentials In_d, Ga_d_GW, Zn, O and H, at 450 eV, in a periodic amorphous cell of about 72 metal atoms, made self-consistent at the one k-point (¼, ¼, ¼). Each run begins with a rough one in PBEsol, which in a charged cell gives a BRMIX warning, as it starts from neutral atoms. Every run is a single point at a structure that r²SCAN relaxed in our DFT code, in a cell that a learned potential had quenched. A defect's structure is a minimum from a search about one site. It needn't be the lowest there, nor its charge the stable one. The cell has one defect for about 100 O, and a uniform background cancels any charge. Its O are matched to the perfect film's by the least movement, which also names any vacant site, and a distance from the defect is from the nearest of that site and its H. The O K edge is the absorption of X-rays by one O's 1s electron, in the dipole approximation, as the mean of three polarisations. The cell is made self-consistent, without spin, with a whole 1s electron or half of one taken from that O and from the cell, in the meta-GGA r²SCAN or LAK. With that density held, the empty levels are found at four special k-points. A line's energy is its level, plus the cost in total energy of the whole hole in the same functional, plus one constant for each method, which puts crystalline ZnO's highest peak at 537.6 eV, the median of seven published spectra, which span 1.1 eV. Lines are Gaussians, 1 eV wide at half height, and there are no vibrations or excitations of a second electron. Everything is for 528 to 548 eV. The edge is where the cross-section first reaches 0.25 Mb, the mean energy is weighted by it, and a peak is a maximum that stands out by 3% of the highest. An initial-state shift is the depth of r²SCAN's 1s level with no hole, less the mean in the perfect cell. For that, the levels of the half of the atoms that lie furthest from the defect are aligned with the perfect cell's. The O is the hydroxyl's, or at a vacancy the one within 4 Å whose level the vacancy changes most, up or down. It's compared with the O at the same site of the perfect film. A film's spectrum would be the mean over all its O. The initial-state shifts aren't corrected for the charged defect's periodic images or background. In, Ga and Zn count as bonded to O within 2.65, 2.35 and 2.5 Å, and to H within 2.45, 2.2 and 2.25, and H to O within 1.3.", "film's_making": "The film is modelled by 8 cubic, periodic and stoichiometric cells of 168 atoms, with no surface and no hydrogen of their own. A learned potential cooled each from a melt, at 270 K/ps from 1,900 to 700 K, at no pressure. r²SCAN relaxed the cells to zero pressure, though a cube keeps a shear stress of about 1 GPa, and aged them: it put a vacancy (neutral, and +2) or a proton at each O, or a hydride beside each metal atom, relaxed, undid that and relaxed again, and kept any form that was over 0.04 eV lower with no O–O or metal–metal bond. A wider search can still find lower ones. A sputtered or ALD film isn't made so, and its structure may differ.", "known_errors": "At three sites in r²SCAN with a whole hole, a 3×3×3 mesh in place of the four k-points changed the cross-section by 1% on average, and moved the edge and peaks by at most 0.1 eV, though a faint peak can come or go. No larger cell was tried, and no second code has repeated a spectrum.", "lab_check": "Six measured peaks of crystalline β-Ga₂O₃, In₂O₃ and Mg(OH)₂ were compared with our nearest ones. On the scale that we had fixed beforehand, from the highest peaks of ZnO and MgO, r²SCAN's with a whole hole were 1.0 eV off on average, or 30% of the peaks' spacing, which misses our bar of 15%. That matched different peaks of MgO, so after seeing the spectra we set the scale here on ZnO alone. On it the miss is 0.5 eV (15%) with a whole hole in either functional, which is no fresh test. Half a hole does as well on the oxides, but gives no separate first peak in the hydroxide. The heights weren't checked, and we found no measured spectrum of a film like these or of a defect.", "series": "O K edges: added H atoms in amorphous InGaZnO₄ (cooled at 270 K/ps)", "cell": {"name": "cell 7, site 154, from a later search", "atoms_with_no_defect": "In24 Ga24 Zn24 O96", "side_Å": 12.9, "film's_density_g/cm³": 5.75}, "charge": "+1", "hydrogen_is": "a hydroxyl", "atoms_within_4_Å_of_the_defect_or_described_below,_by_their_numbers_in_this_cell,_xyz_in_Å": "H 168: 0.00 0.00 0.00; O 140: -0.78 -0.55 0.21; O 120: 0.87 1.51 -1.09; Zn 49: 1.28 -0.04 -2.24; In 12: -2.26 -0.14 -1.29; In 20: -0.94 0.03 2.55; O 159: 1.12 0.20 2.51; Zn 50: -0.44 -2.64 1.12; O 106: -0.56 -0.58 -2.80; O 95: -1.43 1.89 1.82; O 119: 2.47 -1.18 -1.25; Ga 26: -0.41 2.65 -1.77; O 154: 1.51 -2.63 1.57; Ga 31: 2.48 2.28 -0.56; O 89: -2.00 1.79 -2.11; O 85: -1.91 -1.78 2.29; O 78: -0.90 -3.43 -0.59; O 157: -3.73 0.30 0.11; Ga 27: 1.74 -1.46 3.01; In 22: -0.89 -2.71 -2.53; O 138: 2.06 3.12 1.02; Zn 56: -3.29 1.79 1.36", "about_this_form": ["The film doesn't go back once this defect is undone, so its changes include a lasting rearrangement."], "O": "atom 140", "is": "a hydroxyl's O", "neighbours_(and_how_many_O_each_metal_has)": "In at 2.15 Å (5 O), Zn at 2.30 Å (5 O), In at 2.42 Å (5 O); H at 0.974 Å", "from_the_defect_Å": 0.97, "in_the_perfect_film": "Zn at 1.91 Å (4 O), In at 2.10 Å (5 O), Zn at 2.14 Å (5 O), In at 2.31 Å (5 O)", "moved_from_there_Å": 0.2, "initial-state_shift_in_r²SCAN_eV": 0.56, "of_which_the_change_from_the_perfect_film_eV": 0.75, "absorption_in_the_perfect_film": {"cross-section_in_Mb_at_every_0.5_eV_from_528_eV": {"r²SCAN, whole hole": "0.00 0.00 0.00 0.00 0.01 0.05 0.16 0.33 0.43 0.49 0.57 0.63 0.74 0.89 0.97 0.99 0.88 0.75 0.69 0.68 0.71 0.74 0.66 0.54 0.48 0.49 0.50 0.48 0.47 0.44 0.42 0.40 0.40 0.40 0.38 0.35 0.34 0.34 0.32 0.32 0.33", "r²SCAN, half a hole": "0.00 0.00 0.00 0.01 0.03 0.10 0.24 0.36 0.43 0.51 0.54 0.57 0.72 0.85 0.97 1.11 1.07 0.91 0.82 0.82 0.89 0.94 0.85 0.70 0.65 0.65 0.61 0.58 0.56 0.55 0.53 0.51 0.49 0.47 0.43 0.42 0.42 0.39 0.37 0.38 0.36", "LAK, whole hole": "0.00 0.00 0.00 0.00 0.02 0.06 0.18 0.34 0.42 0.49 0.58 0.65 0.78 0.93 1.00 0.92 0.77 0.67 0.65 0.66 0.69 0.70 0.63 0.52 0.47 0.48 0.49 0.48 0.45 0.41 0.39 0.39 0.40 0.39 0.36 0.34 0.34 0.33 0.31 0.32 0.33"}, "peaks_in_eV_(and_Mb)": {"r²SCAN, whole hole": "535.3 (1.00), 538.4 (0.74)", "r²SCAN, half a hole": "535.7 (1.12), 538.4 (0.94)", "LAK, whole hole": "535.0 (1.00), 538.3 (0.71)"}, "edge_eV": {"r²SCAN, whole hole": 531.27, "r²SCAN, half a hole": 531.03, "LAK, whole hole": 531.21}, "mean_energy_eV": {"r²SCAN, whole hole": 538.47, "r²SCAN, half a hole": 538.7, "LAK, whole hole": 538.42}}, "absorption_with_the_defect": {"cross-section_in_Mb_at_every_0.5_eV_from_528_eV": {"r²SCAN, whole hole": "0.00 0.00 0.00 0.00 0.00 0.00 0.00 0.02 0.07 0.16 0.28 0.39 0.49 0.66 0.85 1.01 1.22 1.35 1.25 0.98 0.82 0.81 0.84 0.83 0.76 0.64 0.53 0.47 0.46 0.43 0.38 0.34 0.31 0.33 0.35 0.35 0.34 0.36 0.41 0.40 0.39", "r²SCAN, half a hole": "0.00 0.00 0.00 0.00 0.00 0.00 0.01 0.03 0.10 0.20 0.30 0.36 0.44 0.48 0.50 0.63 0.83 0.96 1.04 1.11 1.08 1.06 1.12 1.16 1.10 0.96 0.82 0.75 0.69 0.58 0.49 0.42 0.41 0.43 0.43 0.38 0.38 0.44 0.48 0.49 0.46", "LAK, whole hole": "0.00 0.00 0.00 0.00 0.00 0.00 0.00 0.01 0.06 0.14 0.25 0.38 0.51 0.73 0.96 1.09 1.29 1.35 1.11 0.85 0.77 0.78 0.81 0.80 0.74 0.63 0.53 0.46 0.44 0.43 0.39 0.34 0.31 0.32 0.34 0.35 0.34 0.36 0.40 0.39 0.38"}, "peaks_in_eV_(and_Mb)": {"r²SCAN, whole hole": "536.5 (1.35)", "r²SCAN, half a hole": "537.5 (1.11), 539.5 (1.16)", "LAK, whole hole": "536.3 (1.37), 539.2 (0.81)"}, "edge_eV": {"r²SCAN, whole hole": 532.87, "r²SCAN, half a hole": 532.75, "LAK, whole hole": 532.99}, "mean_energy_eV": {"r²SCAN, whole hole": 539.08, "r²SCAN, half a hole": 539.74, "LAK, whole hole": 539.04}}, "change_from_the_perfect_film_eV": {"edge": {"r²SCAN, whole hole": 1.61, "r²SCAN, half a hole": 1.72, "LAK, whole hole": 1.78}, "mean energy": {"r²SCAN, whole hole": 0.61, "r²SCAN, half a hole": 1.04, "LAK, whole hole": 0.61}}, "run_times": ["r²SCAN ground state, with core levels and field gradients, in VASP, 2 runs (168 to 169 atoms): 665 to 680 s each on 16 vCPUs (AMD EPYC).", "r²SCAN single point with a core hole, and its absorption at that density, in VASP, 2 runs (168 to 169 atoms): 2,173 to 2,233 s each on 16 vCPUs (AMD EPYC, Intel Xeon).", "r²SCAN single point with half a core hole, and its absorption at that density, in VASP, 2 runs (168 to 169 atoms): 2,280 to 2,399 s each on 16 vCPUs (AMD EPYC).", "LAK single point with a core hole, and its absorption at that density, in VASP, 2 runs (168 to 169 atoms): 2,346 to 4,083 s each on 16 vCPUs (AMD EPYC).", "LAK ground state, with core levels and field gradients, in VASP, 2 runs (168 to 169 atoms): 557 to 944 s each on 16 vCPUs (AMD EPYC)."]}